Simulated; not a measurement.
{"formula": "SiBr4", "space_group": "P2_1/c", "property": "band gap under pressure", "method": {"name": "r²SCAN+rVV10, from cells of slightly less and more volume with the shape and atoms relaxed, at 0 K", "program": "dft", "known_error": "In our tests of r²SCAN on nine mostly stiff crystals without moments, the gap's dE/d ln V was on average 1.0 eV from the measured one and its dE/dP 7 meV per GPa, though a soft crystal's error per GPa can be many times that."}, "notes": ["Its molecules, chains or layers are only weakly bound to one another, so the modulus, and any slope per GPa, is rough.", "The remaining notes are on the crystal's structure and ground state.", "In a crystal of molecules, the gap in r²SCAN+rVV10 was typically 35 to 45% narrower than by G₀W₀ in our tests."], "caution": "Some of these results are doubtful; see the notes after them.", "structure": {"cell": {"a": 9.997, "b": 6.639, "c": 10.096, "beta": 102.11}, "sites": [["Si", "4e", 0.2515, 0.0746, 0.1382], ["Br", "4e", 0.0788, 0.5801, 0.6973], ["Br", "4e", 0.1929, 0.1126, 0.5828], ["Br", "4e", 0.3044, 0.5813, 0.4645], ["Br", "4e", 0.4287, 0.0711, 0.3087]], "relaxed_in": "r²SCAN+rVV10", "starting_structure": "a measured one from the Crystallography Open Database"}, "values": {"gap_slope_with_pressure_meV_per_GPa": -13.7, "gap_slope_with_log_volume_eV": 0.11, "least_direct_gap_slope_with_log_volume_eV": 0.06, "hydrostatic_bulk_modulus_GPa": 8.0}, "ground_state": {"method": "r²SCAN+rVV10", "program": "dft", "energy_above_hull_meV_per_atom": 0, "band_gap_eV": 4.6, "magnetic_order": "none"}, "notes_on_the_results": {"notes": ["With 2% less and more volume (steps of 0.02 in ln V), and the shape and atoms relaxed, the pressure changes by +0.17 and −0.15 GPa, which is a bulk modulus of 8.0 GPa. Each 1% of volume changes a by 0.36%, b by 0.28% and c by 0.37%, and the angles too.", "The r²SCAN+rVV10 gap changes by −2 meV when squeezed and by +2 meV when stretched, so dE/d ln V is 0.11 eV and dE/dP is −13.7 meV per GPa.", "The least direct gap changes by −1 meV when squeezed and by +1 meV when stretched, so its dE/d ln V is 0.06 eV and its dE/dP is −7.1 meV per GPa.", "A slope of under 1 eV in the volume is within the method's error, so even its sign is unsure."]}, "run_times": {"this_property": ["r²SCAN+rVV10 relaxation in a fixed cell, 9 runs (20 atoms, 54 k-points): from 10 s (1 step) to 24 s (4 steps) on 16 vCPUs (AMD EPYC), summing to 2.3 min.", "r²SCAN+rVV10 single point with band energies, 3 runs (20 atoms, 18 k-points, bands at 27 k-points): 10 to 12 s each on 16 vCPUs (AMD EPYC), summing to 32 s.", "Together these used 45 vCPU-minutes."]}}